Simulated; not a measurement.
{"formula": "Fe4CuZn5", "space_group": "P4/mmm", "property": "magnetic moments under pressure", "method": {"name": "r²SCAN, from cells of slightly less and more volume with the shape and atoms relaxed, at 0 K", "program": "dft", "known_error": "In our tests of r²SCAN on three strongly magnetic metals, the net moment's fall with pressure was within 12% of the measured one in two of them, but three times too small in YFe₂, and in 29 crystals whose d ln m/d ln V was 1 or more, another meta-GGA found no magnetic order in half, and typically differed by a factor of two in the rest."}, "notes": ["The remaining notes are on the crystal's structure and ground state.", "r²SCAN puts the magnetic metals Cr, Fe and Co too low in energy beside many of their compounds, so one that has been made can seem unstable, most of all where that element is among its competing phases.", "r²SCAN can give a metal moments that are too large, or that the real one lacks, and can choose the wrong order."], "caution": "The crystal's structure or ground state is in some doubt; see the notes after the results.", "values": {"log_moment_slope_with_log_volume": 0.7, "hydrostatic_bulk_modulus_GPa": 134}, "structure": {"cell": {"a": 2.552, "c": 19.193}, "sites": [["Fe", "2g", 0, 0, 0.1979], ["Fe", "2g", 0, 0, 0.3994], ["Cu", "1a", 0, 0, 0], ["Zn", "1d", 0.5, 0.5, 0.5], ["Zn", "2h", 0.5, 0.5, 0.0981], ["Zn", "2h", 0.5, 0.5, 0.2988]], "relaxed_in": "r²SCAN", "starting_structure": "a calculated one from the Alexandria database"}, "ground_state": {"method": "r²SCAN", "program": "dft", "energy_above_hull_meV_per_atom": 22, "magnetic_order": "antiferromagnetic", "kind_of_order_is_decided_in_this_method": false}, "notes_on_the_results": {"notes": ["With 2% less and more volume (steps of 0.02 in ln V), and the shape and atoms relaxed, in the same magnetic order, the pressure changes by +2.82 and −2.54 GPa, which is a bulk modulus of 134 GPa. Each 1% of volume changes a by 0.31% and c by 0.38%.", "The integral of the spin density's size, which is 1.21 μB per atom, changes by −1.38% when squeezed and by +1.42% when stretched, so d ln m/d ln V is 0.70.", "The remaining notes are on the crystal's structure and ground state.", "The magnetic order is undecided, since the lowest states are too close to rank with confidence."]}, "run_times": {"this_property": ["r²SCAN relaxation in a fixed cell, 7 runs (20 atoms, 392 k-points, spin-polarised): from 36 s (1 step) to 81 s (3 steps) on 16 vCPUs (AMD EPYC), summing to 6.2 min."]}}